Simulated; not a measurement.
{"formula": "NaCo2InF8", "space_group": "Cmmm", "property": "Bader charges", "method": {"name": "r²SCAN+U (U = 2.3 eV on Co), with Bader's analysis of the density", "program": "our DFT code", "known_error": "In our tests on over 100 crystals, our DFT code's and VASP's mean charges of an element differed by 0.01 e in the median, and by about 0.3 e at most, in perchlorates, where our DFT code's match a calculation with all the electrons."}, "notes": ["A Bader charge is not an oxidation state: in a salt it's usually smaller, and in an alloy it also counts how the atoms share the space.", "Our own script averages the atoms' charges, and gives any maximum of the density on a bond between two like atoms of a non-metal or metalloid to those atoms.", "The remaining notes are on the crystal's structure and ground state.", "In our tests on five chlorides and bromides, the gap in r²SCAN with a U was up to 1.5 eV too narrow. We have tested no fluoride, whose gap may be several eV too narrow.", "r²SCAN+U can choose the wrong magnetic order, or give one to a crystal that really has none."], "values": {"mean_charges_e": {"Na": 0.9, "Co": 1.56, "In": 2.21, "F": -0.78}, "mean_basin_volumes_Å3": {"Na": 7.5, "Co": 9.6, "In": 11.2, "F": 14.5}}, "structure": {"cell": {"a": 6.861, "b": 6.886, "c": 6.52}, "sites": [["Na", "2a", 0, 0, 0], ["Co", "4l", 0, 0.5, 0.2423], ["In", "2d", 0, 0, 0.5], ["F", "4i", 0, 0.3178, 0], ["F", "4j", 0, 0.3085, 0.5], ["F", "8o", 0.2051, 0, 0.268]], "relaxed_in": "r²SCAN+U (U = 2.3 eV on Co)", "starting_structure": "a calculated one from the Alexandria database"}, "ground_state": {"method": "r²SCAN+U", "program": "our DFT code", "energy_above_hull_meV_per_atom": 23, "magnetic_order": "antiferromagnetic"}, "run_times": {"this_property": ["Our DFT code, r²SCAN+U single point with Bader charges (12 atoms, 256 k-points, spin-polarised): 2.5 min on 4 vCPUs (Intel Xeon)."]}}